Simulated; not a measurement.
{"formula": "Cu2TeS", "space_group": "R3m", "property": "optical response and colour of a metal", "method": {"name": "r²SCAN", "program": "our DFT code", "known_error": "In our tests on 21 metals, its reflectance near 633 nm missed the measured one by 4 percentage points in the median, but by 19 to 28 in copper, TiN and AuAl₂, and in an earlier test by 38 in VN."}, "notes": ["The spectrum is that of independent particles, without local fields or spin–orbit coupling. The free electrons' damping isn't calculated, but taken as 0.1 eV. The transitions between bands are smeared by 0.1 eV, and their lifetimes, which would smooth peaks and dips, are left out.", "A reflectance is a flat surface's at normal incidence, and the colour is that of its mirror reflection in daylight. They and ε are means over polarisations. The film is free-standing and has that mean ε, and the sunlight is AM1.5G. The sphere is far smaller than the wavelength, and a value for a range is a mean over photon energy.", "r²SCAN puts the filled d bands of Cu too high, so any transitions from them begin too low, in a true metal by some tenths of an eV.", "The lowest plasmon is taken as the first energy at which ε₁ rises through zero with an ε₂ under 2, or under 5 if that zero is sharp. The strongest peak of energy loss can lie far higher."], "caution": "The crystal's structure or ground state is in some doubt; see the notes after the results.", "values": {"unscreened_plasma_energy_of_free_electrons_eV": 5.03, "least_unscreened_plasma_energy_over_polarisations_eV": 4.36, "polarisation_of_plasmon_and_onset": "across c", "lowest_plasmon_eV": 3.1, "interband_onset_eV": null, "width_of_clear_window_above_plasmon_eV": 0.0, "reflectance_percent": {"450 nm": 22, "550 nm": 54, "633 nm": 74, "650 nm": 75}, "permittivity_at_633_nm": {"ε1": -5.8, "ε2": 2.6}, "interband_ε2": {"0.5 eV": 56, "0.75 eV": 26, "1 eV": 12, "1.25 eV": 6.7, "1.5 eV": 3.8, "2 eV": 2.1, "3 eV": 2.1, "5 eV": 6.9}, "plasmonic_quality_−ε1/ε2_at_633_nm": 2.2, "colour_CIELAB": {"L*": 79, "a*": 9, "b*": 39, "C*": 40}, "sunlight_absorbed_by_an_opaque_piece_percent": 32, "daylight_through_a_10_nm_film_percent": 78, "width_of_hyperbolic_range_eV": 0.0, "absorption_of_a_small_sphere_in_water_um2_per_um3": {"400 to 700 nm": 52, "700 to 1350 nm": 6.2}, "mean_interband_ε2_from_800_to_2500_nm": 17}, "structure": {"cell": {"a": 3.809, "c": 19.74}, "sites": [["Cu", "3a", 0, 0, 0], ["Cu", "3a", 0, 0, 0.4721], ["Te", "3a", 0, 0, 0.6038], ["S", "3a", 0, 0, 0.1112]], "relaxed_in": "r²SCAN", "starting_structure": "a calculated one from the Alexandria database"}, "ground_state": {"method": "r²SCAN", "program": "our DFT code", "energy_above_hull_meV_per_atom": 39, "magnetic_order": "none"}, "repeats": [{"of": "a metal's optical spectrum", "report": ["Where the record gives no value, any figure that this repeat has for it isn't a value either.", "Optical spectrum by independent particles, in VASP with r²SCAN, on the structure that r²SCAN relaxed in our DFT code, without local fields or spin–orbit coupling. It takes from our DFT code what the highest bands add to ε₁. The free electrons' damping isn't calculated, but taken as 0.1 eV. VASP smears the transitions by 0.2 eV, against 0.1 in our DFT code, so more of the lowest ones' absorption can show at 0.5 eV.", "The free electrons' plasma energy is 4.96 eV (5.3 across c and 4.3 along c). The plasmon is given for light polarised across c, where the crystal conducts best. That polarisation's ε₁ first rises through zero at 2.98 eV, but with an ε₂ of 2.0 that is too damped to count as a plasmon. With such a loss a zero counts only if its width is under a fifth of its energy, and this one's width is 1.41 eV. The lowest zero that is sharp, or has little loss, is the plasmon at 17.07 eV. By axis, the lowest plasmons are: none under 8 eV (a zero at 2.98 eV is too damped) across c and 2.29 eV along c.", "The transitions between bands give a mean ε₂ of 58 at 0.5 eV, 13 at 1 eV, 2.3 at 2 eV, 1.9 at 3 eV and 6.8 at 5 eV. Up to 8 eV, it has peaks of 2.3 at 2.7 eV and 9.5 at 5.3 eV. For light polarised across c, their ε₂ is already over 1 at 0.3 eV, the lowest energy that is looked at, so no onset is given. A clear window, in which it stays under 1 just above the plasmon, is looked for only where the plasmon lies under 5 eV.", "At 633 nm (1.96 eV) the mean ε is −5.5 + 2.7i, so that −ε₁/ε₂ is 2.0, and a flat surface reflects 72%, as a mean over polarisations. By axis it reflects 75% across c and 66% along c, a contrast of 9 points.", "It reflects 23% at 450 nm, 51% at 550 nm and 74% at 650 nm. In daylight that is a lightness L* of 77, with a* = 9 (red is positive and green negative) and b* = 37 (yellow is positive and blue negative), for a chroma of 38.", "An opaque piece absorbs 34% of sunlight (AM1.5G), and a free film 10 nm thick, with its ε averaged over directions, would pass 76% of daylight.", "A sphere of it in water, far smaller than the wavelength, has a cross-section for absorption, in μm² for each μm³, of 51 from 400 to 700 nm and 6.6 from 700 to 1350 nm, as means over photon energy. Between 0.5 and 5 eV its most prominent peak is at 2.28 eV, where it is 82 and ε is −3.3 + 2.2i for the polarisation that absorbs most. The sphere's plasmon needs ε₁ near −3.5 and a small ε₂.", "From 800 to 2500 nm the transitions between bands give a mean ε₂ of 19. Within that range their ε₂ is 58 at 0.5 eV, 28 at 0.75 eV, 13 at 1 eV, 7.2 at 1.25 eV and 4.2 at 1.5 eV.", "From 5.51 eV to 6.20 eV, ε₁ is negative for one polarisation and positive for another, and that is the widest of several such stretches. But to count as hyperbolic it has to be larger in size than ε₂ in both, and no such range is 0.05 eV wide. Within that stretch it comes nearest at 5.90 eV, where ε is 2.1 + 8.6i across c and −1.2 + 6.8i along c.", "These values are from the mean of the spectra on several k-meshes, whose plasma energies are 4.9, 5.0 and 5.0 eV."]}], "notes_on_the_results": {"notes": ["The free electrons' plasma energy is 5.03 eV (5.3 across c and 4.4 along c). The plasmon is given for light polarised across c, where the crystal conducts best. With the transitions between bands, the lowest plasmon lies at 3.10 eV, where that polarisation's ε₁ rises through zero and ε₂, with the free electrons' part, is 1.7. By axis, the lowest plasmons are: 3.10 eV across c and 2.30 eV along c.", "Up to 8 eV, the mean ε₂ of the transitions between bands has local peaks of 2.4 at 2.8 eV and 11 at 5.3 eV. For light polarised across c, the ε₂ of the transitions between bands is already over 1 at 0.3 eV, the lowest energy that is looked at, so no onset is given. It is over 1 at the plasmon, so no clear window, in which it would stay under 1, opens there.", "At 633 nm, depending on the polarisation, it reflects 76% across c and 70% along c, a contrast of 6 points.", "Between 0.5 and 5 eV, a small sphere of it in water absorbs with its most prominent peak at 2.29 eV, where its cross-section for each volume is 96 μm² per μm³ and ε is −3.4 + 1.8i for the polarisation that absorbs most. The sphere's plasmon needs ε₁ near −3.5 and a small ε₂.", "From 2.30 eV to 3.09 eV, ε₁ is negative for one polarisation and positive for another, and that is the widest of several such stretches. But to count as hyperbolic it has to be larger in size than ε₂ in both, and no such range is 0.05 eV wide. Within that stretch it comes nearest at 2.46 eV, where ε is −1.6 + 2.0i across c and 1.5 + 1.8i along c.", "The remaining notes are on the crystal's structure and ground state.", "Another structure of this formula, one from Alexandria in space group P-4m2, lies 38 meV per atom below the crystal."]}, "run_times": {"this_property": ["Our DFT code, r²SCAN single point with independent-particle optics (4 atoms, 864 k-points, 56 bands, k·p interpolation between the k-points): 34 s on 4 vCPUs (Intel Xeon)."]}}